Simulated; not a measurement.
{"formula": "La2Pt3CuP4", "space_group": "P-4m2", "property": "plasma frequency and Fermi velocity", "method": {"name": "r²SCAN", "program": "The DFT code and BoltzTraP2 26.3.1", "known_error": "In our tests on 28 metals, its plasma frequencies missed the measured ones by 13% in the median and were mostly too high, most of all in the magnets Fe and FeSn, at 1.7 and 2.6 times the measured."}, "notes": ["BoltzTraP2 interpolated the bands from 1903 irreducible k-points. The sums over the Fermi surface are at 300 K, without spin–orbit coupling. The plasma frequency is Drude's, unscreened. All electrons are taken to have one mean free path λ, which isn't calculated. Correlations that make electrons heavier are left out."], "values": {"plasma_frequency_eV": 3.38, "rms_fermi_velocity_1e5_m_per_s": 5.47, "resistivity_times_mean_free_path_1e-16_ohm_m2": 25.4, "lowest_plasma_frequency_eV": 2.18, "highest_plasma_frequency_eV": 3.84, "resistivity_times_mean_free_path_along_best_axis_1e-16_ohm_m2": 20.0, "resistivity_times_mean_free_path_along_worst_axis_1e-16_ohm_m2": 54.7}, "structure": {"cell": {"a": 4.33, "c": 9.491}, "sites": [["La", "2g", 0, 0.5, 0.2507], ["Pt", "1a", 0, 0, 0], ["Pt", "2g", 0, 0.5, 0.612], ["Cu", "1b", 0.5, 0.5, 0], ["P", "1c", 0.5, 0.5, 0.5], ["P", "1d", 0, 0, 0.5], ["P", "2g", 0, 0.5, 0.8711]], "relaxed_in": "r²SCAN", "starting_structure": "a calculated one from the Alexandria database"}, "ground_state": {"method": "r²SCAN", "program": "dft", "energy_above_hull_meV_per_atom": 82, "magnetic_order": "none"}, "notes_on_the_results": {"notes": ["The plasma frequency is 3.84 eV in the ab plane and 2.18 along c, with a root mean square of 3.38. On their own k-mesh, these sums have 0.26 states per eV and atom at the Fermi level.", "The resistivity times λ is 20.0 × 10⁻¹⁶ Ω m² in the ab plane and 54.7 along c, with a harmonic mean of 25.4."]}, "run_times": {"this_property": ["r²SCAN single point with band energies (10 atoms, 294 k-points, bands at 56 k-points): 21 s on 4 vCPUs (AMD EPYC).", "r²SCAN single point with band energies, 9 runs (10 atoms, 294 k-points): from 12 s (bands at 126 k-points) to 31 s (bands at 952 k-points) on 16 vCPUs (AMD EPYC), summing to 3.7 min.", "BoltzTraP2, band interpolation and Boltzmann transport, 5 runs (10 atoms, 5 bands): from 3 s (56 irreducible k-points) to 24 s (1,903 irreducible k-points) on 4 vCPUs (AMD EPYC), summing to 41 s.", "Together these used 63 vCPU-minutes."]}}